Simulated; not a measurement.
{"formula": "InP", "crystal": "InP", "space_group": "F-43m", "property": "how much a point defect lowers the lattice thermal conductivity", "of": {"defect": "Cu on In's site", "site": "4a (0, 0, 0)", "charge": -2, "unpaired_electrons": 0, "guest's_distance_from_that_site_in_r²SCAN_Å": 0.01, "masses_amu": {"Cu": 63.5, "In": 114.8}, "1e20_per_cm3_as_percent_of_the_atoms": 0.26}, "series": ["Defects on In's site in InP, at a charge of −2, as scatterers of heat", "Cu on In's site in InP, at each charge, as a scatterer of heat", "Cu on In's site in different crystals, at a charge of −2, as a scatterer of heat"], "method": {"programs": "VASP 6.6.1 for the forces, phono3py 4.13 for three-phonon scattering and the Boltzmann equation, FourPhonon 1.3 for four-phonon scattering, and our own scripts for the sum over the three lowest branches, isotope scattering (by Tamura's formula), relaxations, force constants and T-matrix", "steps": ["The defect's spin and starting structure were taken from a separate search of ours in VASP, among several structures. By that search's energies in r²SCAN+rVV10, set against HSE06's band edges, this is its stable charge for Fermi levels from 0.8 to 1.42 eV above the valence-band top, in a gap of 1.42 eV.", "It was relaxed in r²SCAN in supercells of 64 and 216 sites, and from r²SCAN's structure in HSE06 and in PBEsol in 64, each at that method's own lattice constants, in a uniform background charge. Since one k-point can distort a defect in the small supercell, r²SCAN relaxed it there with 4 symmetric ones, and the force that one alone then leaves was taken out of the other two methods' relaxations. Its distances and stretching constants are given for the large supercell in r²SCAN, and for the small one in the other two.", "In each of those, force constants were calculated for the guest and its first neighbours, and for any far-moved or spin-bearing atoms and their neighbours, by moves of ±0.02 Å, with symmetry used for equivalent atoms. In r²SCAN's small supercell that was done for the nearest 17 atoms, out to about the second neighbours, and every method takes the outer ones' part from there. HSE06 and PBEsol take the change from the small supercell to the large one from r²SCAN. Further out, to about 12 Å, the change in the force constants comes from the defect's strain and the pure crystal's third-order constants.", "Each phonon's rate of scattering is the T-matrix's, which holds to all orders for one defect in an endless crystal (after Mingo and others, 2010). It's averaged over the defect's orientations, multiplied by the concentration, and added to the phonon's other rates. A rate that is given for a frequency is a weighted mean over the phonons within about 12% of it, each scaled to it as the fourth power (or within about 20% and as the square, for the pure crystal's). So near a sharp resonance it can be far from the rate at that very frequency. Mass and bonds interfere, so their separate parts don't add up to the whole. A resonance here is a frequency at which one scattering channel's phase shift rises through an odd multiple of π/2, where that channel scatters as strongly as it can. It may be sharp or very broad, and is counted only if the shift goes on by at least 0.1π before it falls back. The shifts are found with the crystal's spectrum smoothed over about 0.2% of its highest frequency, so a resonance that needs a sharper feature of that spectrum, such as a flat band's edge, isn't counted. In 200 tests on coarser grids of frequencies and wavevectors, 96% gave the same result within 3%. In the others the lowest resonance moved by up to 60%, or was found on only one grid.", "The pure crystal was relaxed in each method, at 0 K and with no thermal expansion. HSE06's was relaxed in r²SCAN with the hybrid's change in the forces and stress added, as found in a supercell of 64 atoms.", "Its harmonic force constants come from moving each atom by ±0.02 Å, in r²SCAN in a supercell of 216 atoms. HSE06's and PBEsol's are those, plus the method's own difference from r²SCAN in 64 atoms. Each supercell has one k-point, away from Γ, and a cutoff of 420 eV. The host's In has its d shell in the PAW core. The dipoles' long-range part has VASP's Born charges in PBEsol, and the electronic permittivity in r²SCAN from our DFT code. It's multiplied by 1.01 in HSE06 and 0.87 in PBEsol, as fitted to their distant force constants.", "Its third- and fourth-order constants were fitted to the forces in small, randomly shaken supercells, in r²SCAN and in PBEsol. HSE06 has no fit of its own. It takes r²SCAN's, with the third order multiplied by 1.04, the ratio of the two methods' cubic forces in one shaken supercell.", "The conductivity is the lattice's alone, with three-phonon, four-phonon and natural isotope scattering, and is a mean over directions unless one is named. Relaxation times were summed over a mesh of 29,791 wavevectors, except in the three lowest branches, which our own script summed over 6,000 distinct ones that crowd towards Γ. There the three- and four-phonon rates are interpolated, with the three-phonon ones near Γ calculated on meshes two and four times as fine. For longer waves than were calculated, both are taken to fall as the square of the frequency. What the full solution of the Boltzmann equation adds to the relaxation times' result was taken from a mesh of 9,261 wavevectors, and the tunnelling between branches was added."], "known_error": "This method missed our pass mark against measurements at 300 K. For 11 impurities that give few free carriers, r²SCAN's added thermal resistivity is typically off by a factor of 1.6, either way, where the mark was 1.5. The worst three are off by 2.5 to 3, and the conductivity itself typically by 22%. Of 21 pairs of their samples that differ clearly, 15 are in the right order. A twelfth impurity gave no result. It's much worse for dopants that give free carriers. For five in Si, 3C-SiC and GaN, the measured added resistivity is typically four times r²SCAN's, and can be far more, probably because the carriers' own scattering is left out. So these values aren't those of a crystal with that many free carriers. The change in the force constants is cut off beyond the nearest atoms, in every method alike. Against r²SCAN's own forces for a frozen sound wave, on ten dopants, that put the bonds' part of the scattering off by about 10% in the middle of the acoustic band, and by a typical factor of 1.5 (2.7 at worst) at the lowest frequencies tested, either way. Against published calculations of 12 defects, r²SCAN's added resistivity is within 40% for nine. For three shallow dopants it's about two to four times smaller than theirs, which we haven't explained."}, "results": {"r²SCAN": {"mean_conductivity_at_300_K_without_free_carriers_W_per_m_K": {"pure": 63.4, "1e17 per cm³": 63.4, "1e18 per cm³": 62.8, "1e19 per cm³": 58.2, "1e20 per cm³": 39.1, "1e21 per cm³": 18.4}, "defects_per_cm3_that_lower_it_by": {"a tenth": 1.3e+19, "half": 2e+20}, "with_1e20_defects_per_cm3": {"fall_at_300_K_percent": 38, "added_thermal_resistivity_at_300_K_m_K_per_kW": 9.8, "conductivity_at_300_K_with_part_of_the_scattering_W_per_m_K": {"the change of mass alone": 43.9, "the change of the bonds alone": 43.5}, "other_conductivities_W_per_m_K": {"at 200 K": {"pure": 114, "with_defects": 57.5}, "at 400 K": {"pure": 41.8, "with_defects": 29.3}, "at 600 K": {"pure": 23.1, "with_defects": 18.6}, "with boundaries that limit free paths to 20 nm, at 300 K": {"pure": 5.05, "with_defects": 4.23}, "with boundaries that limit free paths to 100 nm, at 300 K": {"pure": 14.2, "with_defects": 10.3}, "with boundaries that limit free paths to 1000 nm, at 300 K": {"pure": 36.9, "with_defects": 23.3}}, "below_which_half_of_the_heat_is_carried_by_relaxation_times_at_300_K": {"frequency_THz": {"pure": 1.5}, "free_path_nm": {"pure": 620}}, "mean_scattering_rates_of_phonons_at_300_K_per_ns": {"0.5 THz": {"by_the_defects": 0.019, "by_their_mass_alone": 0.01, "by_their_bonds_alone": 0.0095, "in_the_pure_crystal": 1.2}, "1 THz": {"by_the_defects": 0.45, "by_their_mass_alone": 0.2, "by_their_bonds_alone": 0.31, "in_the_pure_crystal": 5.0}, "1.5 THz": {"by_the_defects": 4.6, "by_their_mass_alone": 1.6, "by_their_bonds_alone": 2.8, "in_the_pure_crystal": 5.9}, "2 THz": {"by_the_defects": 31, "by_their_mass_alone": 11, "by_their_bonds_alone": 20, "in_the_pure_crystal": 20}}}, "lowest_resonance": "none up to 3.2 THz, below which over 90% of the pure crystal's heat is carried", "the_guest's_neighbours": [{"to": "4 P", "distance_Å": 2.32, "stretching_constant_eV_per_Å2": 3.1}], "In's_neighbours_in_the_pure_crystal": [{"to": "4 P", "distance_Å": 2.58, "stretching_constant_eV_per_Å2": 5.6}], "principal_stiffnesses_against_moving_that_atom_alone_eV_per_Å2": {"Cu": [4.9, 4.9, 4.9], "In in the pure crystal": [9.1, 9.1, 9.1]}}, "HSE06": {"mean_conductivity_at_300_K_without_free_carriers_W_per_m_K": {"pure": 70.2, "1e17 per cm³": 70.1, "1e18 per cm³": 69.6, "1e19 per cm³": 65.1, "1e20 per cm³": 44.8, "1e21 per cm³": 20.1}, "defects_per_cm3_that_lower_it_by": {"a tenth": 1.5e+19, "half": 2.2e+20}, "with_1e20_defects_per_cm3": {"fall_at_300_K_percent": 36, "added_thermal_resistivity_at_300_K_m_K_per_kW": 8.1, "conductivity_at_300_K_with_part_of_the_scattering_W_per_m_K": {"the change of mass alone": 48.5, "the change of the bonds alone": 45.6}, "other_conductivities_W_per_m_K": {"at 200 K": {"pure": 124, "with_defects": 65.3}, "at 400 K": {"pure": 46.4, "with_defects": 33.4}, "at 600 K": {"pure": 26.5, "with_defects": 21.6}, "with boundaries that limit free paths to 20 nm, at 300 K": {"pure": 5.17, "with_defects": 4.42}, "with boundaries that limit free paths to 100 nm, at 300 K": {"pure": 14.8, "with_defects": 11.3}, "with boundaries that limit free paths to 1000 nm, at 300 K": {"pure": 39.8, "with_defects": 26.5}}, "below_which_half_of_the_heat_is_carried_by_relaxation_times_at_300_K": {"frequency_THz": {"pure": 1.6}, "free_path_nm": {"pure": 690}}, "mean_scattering_rates_of_phonons_at_300_K_per_ns": {"0.5 THz": {"by_the_defects": 0.02, "by_their_mass_alone": 0.009, "by_their_bonds_alone": 0.012, "in_the_pure_crystal": 1.1}, "1 THz": {"by_the_defects": 0.41, "by_their_mass_alone": 0.17, "by_their_bonds_alone": 0.3, "in_the_pure_crystal": 4.9}, "1.5 THz": {"by_the_defects": 3.1, "by_their_mass_alone": 1.3, "by_their_bonds_alone": 2.3, "in_the_pure_crystal": 4.6}, "2 THz": {"by_the_defects": 21, "by_their_mass_alone": 8.2, "by_their_bonds_alone": 14, "in_the_pure_crystal": 17}}}, "lowest_resonance": "none up to 3.5 THz, below which over 90% of the pure crystal's heat is carried", "the_guest's_neighbours": [{"to": "4 P", "distance_Å": 2.35, "stretching_constant_eV_per_Å2": 2.7}], "In's_neighbours_in_the_pure_crystal": [{"to": "4 P", "distance_Å": 2.56, "stretching_constant_eV_per_Å2": 5.8}], "principal_stiffnesses_against_moving_that_atom_alone_eV_per_Å2": {"Cu": [4.5, 4.5, 4.5], "In in the pure crystal": [9.4, 9.4, 9.4]}}, "PBEsol": {"mean_conductivity_at_300_K_without_free_carriers_W_per_m_K": {"pure": 52.4, "1e17 per cm³": 52.4, "1e18 per cm³": 51.9, "1e19 per cm³": 47.9, "1e20 per cm³": 32.5, "1e21 per cm³": 15.9}, "defects_per_cm3_that_lower_it_by": {"a tenth": 1.2e+19, "half": 2.1e+20}, "with_1e20_defects_per_cm3": {"fall_at_300_K_percent": 38, "added_thermal_resistivity_at_300_K_m_K_per_kW": 12, "conductivity_at_300_K_with_part_of_the_scattering_W_per_m_K": {"the change of mass alone": 37.7, "the change of the bonds alone": 37.1}, "other_conductivities_W_per_m_K": {"at 200 K": {"pure": 97.6, "with_defects": 48.9}, "at 400 K": {"pure": 34.2, "with_defects": 24.1}, "at 600 K": {"pure": 18.5, "with_defects": 15.0}, "with boundaries that limit free paths to 20 nm, at 300 K": {"pure": 4.65, "with_defects": 3.88}, "with boundaries that limit free paths to 100 nm, at 300 K": {"pure": 12.4, "with_defects": 8.91}, "with boundaries that limit free paths to 1000 nm, at 300 K": {"pure": 30.6, "with_defects": 19.3}}, "below_which_half_of_the_heat_is_carried_by_relaxation_times_at_300_K": {"frequency_THz": {"pure": 1.4}, "free_path_nm": {"pure": 630}}, "mean_scattering_rates_of_phonons_at_300_K_per_ns": {"0.5 THz": {"by_the_defects": 0.023, "by_their_mass_alone": 0.012, "by_their_bonds_alone": 0.013, "in_the_pure_crystal": 1.5}, "1 THz": {"by_the_defects": 0.6, "by_their_mass_alone": 0.25, "by_their_bonds_alone": 0.46, "in_the_pure_crystal": 4.5}, "1.5 THz": {"by_the_defects": 8.0, "by_their_mass_alone": 2.4, "by_their_bonds_alone": 5.3, "in_the_pure_crystal": 9.6}, "2 THz": {"by_the_defects": 50, "by_their_mass_alone": 17, "by_their_bonds_alone": 32, "in_the_pure_crystal": 27}}}, "lowest_resonance": "none up to 2.9 THz, below which over 90% of the pure crystal's heat is carried", "the_guest's_neighbours": [{"to": "4 P", "distance_Å": 2.3, "stretching_constant_eV_per_Å2": 3.6}], "In's_neighbours_in_the_pure_crystal": [{"to": "4 P", "distance_Å": 2.57, "stretching_constant_eV_per_Å2": 5.6}], "principal_stiffnesses_against_moving_that_atom_alone_eV_per_Å2": {"Cu": [5.7, 5.7, 5.7], "In in the pure crystal": [8.9, 8.9, 8.9]}}}, "agreement": "At 300 K, 1e20 of these defects per cm³ lower the mean conductivity by 38% in r²SCAN, 36% in HSE06 and 38% in PBEsol. So the methods roughly agree on the added resistivity, whose largest value is 1.44 times the smallest. Beside that of the In that it replaces, the guest's mean stiffness is 46% lower in r²SCAN, 52% lower in HSE06 and 35% lower in PBEsol. In every method the changes of mass and of the bonds scatter about equally. None of them has a resonance in the range that was searched.", "structure": {"host": {"cell_in_Å": {"r²SCAN": {"a": 5.947}, "HSE06": {"a": 5.922}, "PBEsol": {"a": 5.932}}, "sites_in_r²SCAN": [["In", "4a", 0.0, 0.0, 0.0], ["P", "4c", 0.25, 0.25, 0.25]], "starting_structure": "a measured one from the Crystallography Open Database"}, "the_guest's_place_in_r²SCAN_as_fractions_of_the_cell": [0.0, 0.0, 0.999], "nearby_atoms_in_r²SCAN_in_Å_from_the_guest_with_x_along_a_and_y_in_the_plane_of_a_and_b": [["Cu", 0.0, 0.0, 0.0], ["P", -1.34, -1.34, 1.34], ["P", 1.33, 1.33, 1.34], ["P", -1.34, 1.33, -1.33], ["P", 1.33, -1.34, -1.33], ["In", 2.89, 2.89, 0.06], ["In", -0.06, 2.89, -2.89], ["In", 2.89, -0.06, -2.89], ["In", -2.9, -2.9, 0.06], ["In", -2.9, 0.05, -2.9], ["In", 2.9, 0.05, 2.9], ["In", -0.06, -2.9, 2.9], ["In", 2.9, -2.9, -0.05], ["In", 0.05, -2.9, -2.9], ["In", -2.9, 2.9, -0.05], ["In", -2.9, -0.06, 2.9], ["In", 0.05, 2.9, 2.9]]}, "notes": {"on all the methods": ["These values are for this defect alone, spread at random, with no clusters or precipitates. The higher concentrations may be far more than the crystal can dissolve.", "A charged defect comes with free carriers or with other defects that balance its charge, and their own scattering is left out, as is any heat that carriers conduct. For a shallow dopant, the free carriers can scatter more than the dopant does.", "The charge's pull on the ions is included only within the supercell. In 16 tests in r²SCAN, carrying it on to 11 Å by Coulomb's law typically raised the added resistivity by about 10% (from −4 to +21%), so it's probably a little low here, unless other charges screen that pull. The rates at the lowest frequencies typically rose by half, and at most nearly threefold, while some others fell. In 56 more tests it moved the lowest resonance by over 10% in about a tenth, and at most by a factor of two.", "Spin–orbit coupling is left out.", "In r²SCAN, the added resistivity at 1e20 per cm³ changes by 1.4% without the finest mesh of wavevectors, by relaxation times, and by 29% if the second neighbours' own force constants come from the strain alone. So the change in the bonds reaches far, and some of it probably lies beyond the atoms that were moved.", "The pure crystal's own force constants and scattering rates were calculated once beforehand, in 161 core-hours, which the runs below leave out.", "VASP prints its BRMIX warning once in a charged cell's first, rough run, since that starts from neutral atoms' density. That one is harmless."]}, "run_times": ["r²SCAN relaxation in VASP, 2 runs (64 to 216 atoms): 747 to 2,364 s each on 32 vCPUs (AMD EPYC).", "r²SCAN relaxation in VASP (64 atoms): 229 s on 16 vCPUs (AMD EPYC).", "r²SCAN force constants in VASP (64 atoms): 636 s on 16 vCPUs (AMD EPYC).", "the change in the force constants, and the supercell's stability, 4 runs: 1 to 3 s each on 4 vCPUs (AMD EPYC, Intel Xeon).", "r²SCAN force constants in VASP, 2 runs (216 atoms): 1,573 to 1,945 s each on 32 vCPUs (Intel Xeon).", "the T-matrix, and the Boltzmann equation in phono3py, 3 runs: 283 to 310 s each on 16 vCPUs (Intel Xeon).", "the scattering's phase shifts, for any resonances, 3 runs: 59 to 88 s each on 16 vCPUs (AMD EPYC, Intel Xeon).", "HSE06 relaxation in VASP (64 atoms): 584 s on 16 vCPUs (AMD EPYC).", "HSE06 force constants in VASP (64 atoms): 1,507 s on 16 vCPUs (Intel Xeon).", "PBEsol relaxation in VASP, 2 runs (64 atoms): 65 to 254 s each on 16 vCPUs (AMD EPYC).", "PBEsol force constants in VASP (64 atoms): 149 s on 16 vCPUs (AMD EPYC)."]}